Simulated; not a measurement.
{"formula": "BaSbO2F", "space_group": "Cmcm", "property": "refractive index and optical absorption", "method": {"name": "r²SCAN by independent particles, moved to HSE06's gap, without excitons, local fields, phonons or spin–orbit coupling", "program": "dft", "known_error": "In our tests on 54 crystals with direct gaps over 1.2 eV, it missed the refractive index measured below the gap by 3% on average, while Abbe numbers were about a quarter too high, and absorption near the edge was often only half the measured."}, "notes": ["If p, d or f levels of Sb form a band edge, spin–orbit coupling mixes them, which can brighten a weak or forbidden transition, though not one that parity forbids, and can shrink the spread between polarisations.", "The onsets share the error of HSE06's gap. In our tests on 31 oxides and halides of Zn, Cd, Ga, In, Ge, Sn or Sb, HSE06's gap was nearly always narrower than the measured one, by 0.55 eV on average.", "Coordinates of k are in the reciprocal axes of the conventional cell.", "The remaining notes are on the crystal's structure and ground state.", "The gap in r²SCAN is typically 20 to 30% too narrow, by our tests."], "structure": {"cell": {"a": 5.56, "b": 12.583, "c": 5.328}, "sites": [["Ba", "4c", 0, 0.1456, 0.25], ["Sb", "4c", 0, 0.4282, 0.25], ["O", "8e", 0.2735, 0, 0], ["F", "4c", 0, 0.7573, 0.25]], "relaxed_in": "r²SCAN", "starting_structure": "a calculated one from the Open Quantum Materials Database"}, "values": {"refractive_index_at_long_wavelengths": 1.86, "electronic_permittivity": 3.45, "refractive_index_at_589_nm": 1.9, "refractive_index_at_589_nm_by_polarisation": {"along a": 1.89, "along b": 1.85, "along c": 1.95}, "birefringence_at_long_wavelengths": 0.091, "birefringence_at_589_nm": 0.103, "abbe_number": 31, "onset_of_direct_absorption_at_1_per_μm_eV": 4.9, "onset_above_band_gap_eV": 0.9, "onset_of_direct_absorption_at_10_per_μm_eV": 5.21, "direct_absorption_at_589_nm_per_μm": 0, "efficiency_of_an_ideal_solar_cell_0.5_μm_thick_by_direct_absorption_percent": 0.0}, "ground_state": {"method": "r²SCAN", "program": "dft", "energy_above_hull_meV_per_atom": 86, "magnetic_order": "none"}, "notes_on_the_results": {"notes": ["Every transition is moved up by 0.71 eV, which makes the least direct gap 4.01 eV, as in HSE06. That is also its band gap, to within 0.02 eV.", "The transition across r²SCAN's least direct gap, at the zone-boundary point k = (0.5, 0.5, 0), is forbidden or nearly so: its Kane energy 2|p|²/m is under 0.01 eV. The first transition at that point whose mean Kane energy is 1 eV or more lies 1.22 eV higher.", "Direct absorption that is under 1 per μm, but can still matter in a thick piece, begins at the least direct gap of 4.01 eV.", "Some polarisation reaches 1 per μm at 4.65 eV, and at 5.32 eV all of them do, a spread of 0.67 eV. By axis, it is first reached at 5.32 eV along a, 5.18 eV along b and 4.65 eV along c.", "Up to 11 eV, the mean ε₂, smoothed by 0.1 eV, has peaks of 3.7 at 6.2 eV, 3.7 at 6.8 eV, 3.6 at 7.9 eV and 4.3 at 10.0 eV."]}, "run_times": {"this_property": ["HSE06 single point with band energies (10 atoms, 36 k-points, bands at 2 k-points): 12 s on 16 vCPUs (AMD EPYC).", "r²SCAN single point with independent-particle optics (10 atoms, 96 k-points, 48-point k-mesh for the optics, 92 bands, k·p interpolation between the k-points): 29 s on 4 vCPUs (AMD EPYC).", "r²SCAN single point with independent-particle optics (10 atoms, 96 k-points, 1 k-point for the optics, 29 empty bands): 11 s on 4 vCPUs (AMD EPYC).", "Together these used 5.9 vCPU-minutes."]}}